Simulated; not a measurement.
{"formula": "ScPt5Ga", "space_group": "P4/mmm", "property": "optical response and colour of a metal", "method": {"name": "r²SCAN", "program": "dft", "known_error": "In our tests on 21 metals, its reflectance near 633 nm missed the measured one by 4 percentage points in the median, but by 19 to 28 in copper, TiN and AuAl₂, and in an earlier test by 38 in VN."}, "notes": ["The spectrum is that of independent particles, without local fields or spin–orbit coupling. The free electrons' damping isn't calculated, but taken as 0.1 eV. The transitions between bands are smeared by 0.1 eV, and their lifetimes, which would smooth peaks and dips, are left out.", "A reflectance is a flat surface's at normal incidence, and the colour is that of its mirror reflection in daylight. They and ε are means over polarisations. The film is free-standing and has that mean ε, and the sunlight is AM1.5G. The sphere is far smaller than the wavelength, and a value for a range is a mean over photon energy.", "The lowest plasmon is taken as the first energy at which ε₁ rises through zero with an ε₂ under 2, or under 5 if that zero is sharp. The strongest peak of energy loss can lie far higher. Over 8 eV ε₁ often grazes zero, so the plasmon can be many eV wide, and another zero could have counted. Its energy hasn't been tested against measurement."], "values": {"unscreened_plasma_energy_of_free_electrons_eV": 4.78, "least_unscreened_plasma_energy_over_polarisations_eV": 3.93, "polarisation_of_plasmon_and_onset": "across c", "lowest_plasmon_eV": 20.72, "interband_onset_eV": null, "reflectance_percent": {"450 nm": 65, "550 nm": 57, "633 nm": 57, "650 nm": 57}, "permittivity_at_633_nm": {"ε1": 9.6, "ε2": 33}, "interband_ε2": {"0.5 eV": 21, "0.75 eV": 30, "1 eV": 29, "1.25 eV": 21, "1.5 eV": 22, "2 eV": 32, "3 eV": 22, "5 eV": 8.5}, "colour_CIELAB": {"L*": 81, "a*": 2, "b*": -6, "C*": 6}, "sunlight_absorbed_by_an_opaque_piece_percent": 41, "daylight_through_a_10_nm_film_percent": 13, "width_of_hyperbolic_range_eV": 0.0, "absorption_of_a_small_sphere_in_water_um2_per_um3": {"400 to 700 nm": 8.4, "700 to 1350 nm": 4.6}, "mean_interband_ε2_from_800_to_2500_nm": 25}, "structure": {"cell": {"a": 3.96, "c": 7.204}, "sites": [["Sc", "1a", 0, 0, 0], ["Pt", "1c", 0.5, 0.5, 0], ["Pt", "4i", 0, 0.5, 0.2799], ["Ga", "1d", 0.5, 0.5, 0.5]], "relaxed_in": "r²SCAN", "starting_structure": "a calculated one from the Alexandria database"}, "ground_state": {"method": "r²SCAN", "program": "dft", "energy_above_hull_meV_per_atom": 33, "magnetic_order": "none"}, "notes_on_the_results": {"notes": ["The free electrons' plasma energy is 4.78 eV (5.2 across c and 3.9 along c). The plasmon is given for light polarised across c, where the crystal conducts best. That polarisation's ε₁ first rises through zero at 0.97 eV, but with an ε₂ of 29 that is too damped to count as a plasmon. The lowest zero that is sharp, or has little loss, is the plasmon at 20.72 eV.", "Up to 8 eV, the mean ε₂ of the transitions between bands has local peaks of 33 at 0.9 eV and 34 at 2.5 eV. For light polarised across c, the ε₂ of the transitions between bands is already over 1 at 0.3 eV, the lowest energy that is looked at, so no onset is given. A clear window, in which it stays under 1 just above the plasmon, is looked for only where the plasmon lies under 5 eV.", "At 633 nm, depending on the polarisation, it reflects 55% across c and 63% along c, a contrast of 8 points.", "Between 0.5 and 5 eV, a small sphere of it in water absorbs with its most prominent peak at 3.76 eV, where its cross-section for each volume is 42 μm² per μm³ and ε is −4.0 + 8.4i for the polarisation that absorbs most. By 5 eV that cross-section has risen further, to 62. The sphere's plasmon needs ε₁ near −3.5 and a small ε₂.", "From 0.50 eV to 0.81 eV, ε₁ is negative for one polarisation and positive for another, and that is the widest of several such stretches. But to count as hyperbolic it has to be larger in size than ε₂ in both, and no such range is 0.05 eV wide. Within that stretch it comes nearest at 0.58 eV, where ε is −46 + 24i across c and 7.6 + 56i along c."]}, "run_times": {"this_property": ["r²SCAN single point with independent-particle optics (7 atoms, 512 k-points, 123 bands, k·p interpolation between the k-points): 58 s on 4 vCPUs (AMD EPYC)."]}}